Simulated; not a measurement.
{"formula": "Ca3BiN", "space_group": "Pm-3m", "property": "point defect", "of": {"defect": "interstitial H"}, "method": {"name": "r²SCAN supercell at one k-point, searched from several starting structures in PBEsol, corrected for its size, and set against HSE06's band edges", "program": "VASP 6.6.1, with our DFT code for the band edges and the permittivity, and pydefect 0.10.1 for the correction", "known_error": "Hydrogen's levels were 0.07 eV from measured ones on average in eight semiconductors; formation energies were 0.5 eV off for Schottky and Frenkel pairs, nearly all in halides, and a like calculation of neutral oxygen vacancies was 0.8 eV off."}, "notes": ["Charges from +1 to −1 were calculated, in a supercell of 50 atoms whose images lie 10.9 Å apart. There, at one mean-value k-point, away from Γ, VASP relaxed twelve defect structures with PBEsol, and then, with r²SCAN, the best at each charge that the defect held. A relaxation stops, often at its first step in the second functional, once it is predicted to gain under 4 meV more in the first or 8 meV in the second, and that gain is counted. One that runs out of steps may have up to 50 meV left. The size correction (after Kumagai and Oba) uses a static permittivity of 24.", "H₂ is taken as no richer than at 1000 K and 1 bar, and all else is at 0 K.", "The remaining notes are on the crystal's structure and ground state.", "The ground state's two gaps alone don't show whether spin–orbit coupling has inverted the bands.", "Without spin–orbit coupling, the gap in r²SCAN of a compound of Pb, Bi or Po can be far wider than the real one, as it is in PbTe and Bi₂Te₃.", "With spin–orbit coupling a gap in r²SCAN is usually too narrow, unless the bands are inverted, so it needn't be nearer the real one than the gap without."], "caution": "Some of these results are doubtful; see the notes after them.", "values": {"host_band_gap_eV": 1.05, "stable_charges": [1, -1], "further_charges_may_be_stable": true, "transition_levels": [{"charges": "+1/-1", "above_valence_band_eV": 1.0, "below_conduction_band_eV": 0.05}], "formation_energy_with_fermi_level_at_valence_band_top_eV": {"+1": 0.12, "-1": 2.12}, "formation_energy_with_fermi_level_in_mid_gap_eV": 0.64, "growth_for_these_energies": {"favours_the_defect": "most", "chemical_potentials_from_elements_at_0_K_eV": {"H": -0.71}, "in_equilibrium_with": ["H₂ gas at 1000 K and 1 bar"]}}, "structure": {"cell": {"a": 4.885}, "sites": [["Ca", "3c", 0, 0.5, 0.5], ["Bi", "1a", 0, 0, 0], ["N", "1b", 0.5, 0.5, 0.5]], "relaxed_in": "r²SCAN", "starting_structure": "a measured one from the Crystallography Open Database"}, "ground_state": {"method": "r²SCAN", "program": "our DFT code", "energy_above_hull_meV_per_atom": 0, "magnetic_order": "none"}, "notes_on_the_results": {"notes": ["Aligned by the mean electrostatic potential, HSE06's valence-band top lies 0.25 eV below r²SCAN's, and its conduction-band bottom 0.10 eV above r²SCAN's, whose gap is 0.70 eV with the supercell's settings. These values leave out spin–orbit coupling, which narrows the ground state's gap by 0.34 eV. Unless it is said below, a deep level stays put while those edges move, so its depth changes by that edge's shift.", "The level (+1/−1) takes more than one electron at once, but there the charge 0 lies 0.04 eV higher by a hydrogen-like estimate, so near that a negative U isn't shown.", "At a charge of +1, it has 1 N at 1.05 Å. At a charge of −1, it has 4 Ca at 2.32 Å and 2 Bi at 2.71 Å.", "The level (+1/−1) lies so near the conduction-band bottom that the charge −1 may not be stable. Only its likeliest places were calculated, so a lower one may have been missed. Only the nearest neighbours are listed, so longer bonds may be left out."]}, "run_times": {"this_property": ["Our DFT code, HSE06 single point (5 atoms, 128 k-points): 8 s on 16 vCPUs (AMD EPYC).", "Our DFT code, r²SCAN single point with band energies (5 atoms, 256 k-points, bands at 4 k-points): 8 s on 4 vCPUs (Intel Xeon).", "Our DFT code, r²SCAN DFPT Γ-point phonons, permittivity and Born charges with their ground state (5 atoms, 500 k-points, 2,916-point k-mesh for the density and further k-points of its own for the field's response): 59 s on 4 vCPUs (AMD EPYC 9R45).", "pydefect, finite-size charge corrections, 12 runs: 2 s each on 4 vCPUs, summing to 24 s.", "Its runs, timed or not, include those on the perfect crystal, and any on an element, but not those behind its hull of competing phases."]}}